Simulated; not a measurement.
{"formula": "HfZr2PdCu2Al3", "space_group": "Amm2", "property": "plasma frequency and Fermi velocity", "method": {"name": "r²SCAN", "program": "The DFT code and BoltzTraP2 26.3.1", "known_error": "In our tests on 28 metals, its plasma frequencies missed the measured ones by 13% in the median and were mostly too high, most of all in the magnets Fe and FeSn, at 1.7 and 2.6 times the measured."}, "notes": ["BoltzTraP2 interpolated the bands from 235 irreducible k-points. The sums over the Fermi surface are at 300 K, without spin–orbit coupling. The plasma frequency is Drude's, unscreened. All electrons are taken to have one mean free path λ, which isn't calculated. Correlations that make electrons heavier are left out."], "values": {"plasma_frequency_eV": 2.64, "rms_fermi_velocity_1e5_m_per_s": 3.28, "resistivity_times_mean_free_path_1e-16_ohm_m2": 24.6, "lowest_plasma_frequency_eV": 1.92, "highest_plasma_frequency_eV": 3.61, "resistivity_times_mean_free_path_along_best_axis_1e-16_ohm_m2": 14.3, "resistivity_times_mean_free_path_along_worst_axis_1e-16_ohm_m2": 40.3}, "structure": {"cell": {"a": 4.048, "b": 11.318, "c": 6.585}, "sites": [["Hf", "2a", 0, 0, 0], ["Zr", "4d", 0, 0.2115, 0.3662], ["Pd", "2a", 0, 0, 0.5827], ["Cu", "4e", 0.5, 0.1648, 0.0761], ["Al", "2b", 0.5, 0, 0.3284], ["Al", "4e", 0.5, 0.1254, 0.7016]], "relaxed_in": "r²SCAN", "starting_structure": "a calculated one from the Open Quantum Materials Database"}, "ground_state": {"method": "r²SCAN", "program": "dft", "energy_above_hull_meV_per_atom": 0, "magnetic_order": "none"}, "notes_on_the_results": {"notes": ["The plasma frequency is 3.61 eV along a, 2.04 along c and 1.92 along b, with a root mean square of 2.64. On their own k-mesh, these sums have 0.41 states per eV and atom at the Fermi level.", "The resistivity times λ is 14.3 × 10⁻¹⁶ Ω m² along a, 36.6 along c and 40.3 along b, with a harmonic mean of 24.6."]}, "run_times": {"this_property": ["r²SCAN single point with band energies (9 atoms, 300 k-points, bands at 92 k-points): 31 s on 4 vCPUs (AMD EPYC).", "r²SCAN single point with band energies, 2 runs (9 atoms, 300 k-points): 15 s (bands at 320 k-points) and 16 s (bands at 235 k-points) on 16 vCPUs (AMD EPYC).", "BoltzTraP2, band interpolation and Boltzmann transport, 2 runs (9 atoms, 7 bands): 5 s (92 irreducible k-points) and 5 s (235 irreducible k-points) on 4 vCPUs (AMD EPYC).", "Together these used 11 vCPU-minutes."]}}